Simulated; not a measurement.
{"material": "In(101) on SiO₂(001) (α-cristobalite structure)", "family": "metal films on oxides and halides", "design": {"metal": "In(101)", "substrate": "cristobalite-SiO2(001)"}, "interface": "In(101) on SiO₂(001) (α-cristobalite structure)", "metal_structure": "body-centred tetragonal", "model": "A clean film on a clean face, at 0 K. It is strained to a common cell with at least six of its atoms to a layer, and never to a smaller one or a multiple of that, even where the two lattices match, so it usually meets the face at many different sites. The work of adhesion is the work to part them, or twice the metal's surface energy if that is less. The contact angle follows from it by the Young–Dupré equation.", "method": "r²SCAN+rVV10 with PAW, in the DFT code. The learned potential PET-MAD searched for the face's reconstruction and the film's placing, and DFT relaxed the lowest that it found, with the ceramic's lower half held and the film's outer layers rigid. There is no dipole correction. The film was laid on two reconstructions. The first is from a search of the face's smallest cell, and the second is the lowest that fits this cell from further searches, of larger cells too. The work is counted from the more stable interface, which is the first, to the lower of the two bare slabs and of the two free films. The structures, the distances and the work before the sides relax are that interface's. The ceramic's surface energy is that of the lowest reconstruction that PET-MAD found in short searches of the face's smallest cell and of larger ones, by r²SCAN+rVV10, with its own PAW datasets and a smooth cutoff centred on 540 eV. It was relaxed on the slab's top, and the underside's share was taken off, so that the value is for a slab with it on both faces. A longer search might lower it. Each material's crystal, the ceramic's surface energy and the metal's were calculated once beforehand, and aren't among this design's timed runs. The crystals are from the DFT code, and a surface energy whose method isn't given above is from the DFT code.", "check_against_measurements": {"summary": "The work of adhesion was compared with published wetting, mostly read at second hand (Harding 1970, Ogino 1973, Li 1992, Gladkikh 2015, and others). Nearly all is of liquid drops, whose works were divided by 0.78, the median ratio of the liquids' measured tensions to the calculated surface energies. On 46 pairs, changes were 0.73 J/m² off, against 0.84 for predicting none, but changes of substrate alone were no better than predicting none, and Fe, Co and Ni on silica came out about 1 J/m² too low. So the least change is supported only for a change of metal. A single contact angle, fitted to all pairs, does better, at 0.60. Pairs that reacted in the laboratory were left out, though some are allowed here, such as Ti on MgO. The angle was not scored, and the height and the barrier are unchecked. Three pairs that were found later, on Y₂O₃ and BaTiO₃, were missed by 0.4 to 0.6 J/m², and leave those figures nearly as they are. Only 16 of the listed crystals were compared, so the rest are unchecked, as are films of Sb, Bi and compounds.", "properties": {"work of adhesion": {"bar": "missed, with an error in a change of 0.73 J/m² where at most 0.45 was allowed, and 73% of signs right where 80% were needed", "least_change_taken_as_resolved": "0.8 J/m²"}}, "failed": {"a work of adhesion's change between two substrates": "an error in a change of 0.68 J/m², against a bar of 0.45 and 0.60 for predicting no change"}}, "caution": "Some of these results are doubtful; see the notes after them.", "work_of_adhesion_J_per_m2": 0.17, "work_to_part_J_per_m2": 0.17, "work_to_part_before_sides_relax_J_per_m2": 2.43, "work_to_part_by_PET_MAD_J_per_m2": null, "given_back_as_sides_relax_J_per_m2": null, "contact_angle_degrees": 132, "metal_surface_energy_J_per_m2": 0.52, "ceramic_surface_energy_mean_of_both_faces_J_per_m2": 0.92, "first_layer_above_highest_ceramic_atom_angstrom": 1.15, "first_layer_to_nearest_ceramic_atom": {"In–O": {"least_angstrom": 2.07, "mean_angstrom": 2.94, "film_atoms": 10, "film_atoms_near_the_least": 5, "near_means_within_angstrom": 0.35}, "In–Si": {"least_angstrom": 2.58, "mean_angstrom": 3.46, "film_atoms": 10, "film_atoms_near_the_least": 3, "near_means_within_angstrom": 0.35}}, "in_the_top_angstrom_of_a_cell_of_the_bare_face": "2 O and 1 Si, for the reconstruction under the film", "area_angstrom2": 95.9, "film_principal_strains": [0.0526, -0.0406], "angle_as_laid_between_film_shortest_in_plane_bond_and_face_shortest_repeat_degrees": 18.4, "k_mesh": [4, 2, 1], "electron_barrier_with_HSE06_edges_eV": 3.09, "ceramic_HSE06_gap_on_its_mesh_eV": 7.63, "barrier_range_over_the_middle_atoms_eV": 0.38, "barrier_definition": "The bulk's HSE06 conduction edge, lined up on the electrostatic potential at the slab's middle atoms, less the slab's r²SCAN+rVV10 Fermi level. The range is the span of those atoms' line-ups. That span is between single sites of a thin, relaxed slab, and isn't the mean's error. In 173 test designs the innermost atoms alone moved the mean by at most about 0.25 eV.", "crystals": ["SiO₂ is indexed in P41212, with a = 4.897 Å, c = 6.746 Å, as DFT relaxed it. It started from the Crystallography Open Database's entry 9009686, which PET-MAD relaxed first."], "structure_relaxed_by_PET_MAD": {"cell_angstrom": [[4.897, 4.897, 0.0], [-9.794, 9.794, 0.0], [0.0, 0.0, 34.269]], "elements": ["O", "O", "O", "O", "Si", "Si", "Si", "Si", "O", "O", "O", "O", "O", "O", "O", "O", "Si", "Si", "Si", "Si", "O", "O", "O", "O", "O", "O", "O", "O", "Si", "Si", "Si", "Si", "O", "O", "O", "O", "O", "O", "O", "O", "Si", "Si", "Si", "Si", "O", "O", "O", "O", "O", "O", "O", "O", "Si", "Si", "Si", "Si", "O", "O", "O", "O", "O", "O", "O", "O", "Si", "Si", "Si", "Si", "O", "O", "O", "O", "O", "O", "O", "O", "Si", "Si", "Si", "Si", "O", "O", "O", "O", "O", "O", "O", "O", "Si", "Si", "Si", "Si", "O", "O", "O", "O", "In", "In", "In", "In", "In", "In", "In", "In", "In", "In", "In", "In", "In", "In", "In", "In", "In", "In", "In", "In", "In", "In", "In", "In", "In", "In", "In", "In", "In", "In", "In", "In", "In", "In", "In", "In", "In", "In", "In", "In"], "positions_angstrom": [[-3.75, 6.499, 5.5], [-3.75, 11.396, 5.5], [1.147, 1.602, 5.5], [1.147, 6.499, 5.5], [-3.356, 7.783, 6.191], [-3.356, 12.68, 6.191], [1.541, 2.886, 6.191], [1.541, 7.783, 6.191], [-1.885, 8.407, 6.319], [-6.782, 8.407, 6.319], [3.012, 3.51, 6.319], [-1.885, 3.51, 6.319], [-4.295, 8.673, 7.143], [-4.295, 13.57, 7.143], [0.602, 3.776, 7.143], [0.602, 8.673, 7.143], [-0.948, 8.866, 7.555], [-5.844, 8.866, 7.555], [3.949, 3.969, 7.555], [-0.948, 3.969, 7.555], [-1.179, 5.502, 7.981], [-1.179, 10.399, 7.981], [-6.076, 10.399, 7.981], [3.718, 5.502, 7.981], [-1.294, 7.955, 8.854], [-6.191, 7.955, 8.854], [-6.191, 12.852, 8.854], [-1.294, 3.058, 8.854], [-1.528, 6.412, 9.265], [-1.528, 11.31, 9.265], [-6.425, 11.31, 9.265], [3.369, 6.412, 9.265], [-3.078, 6.21, 9.672], [-3.078, 11.106, 9.672], [-7.975, 11.106, 9.672], [1.819, 6.21, 9.672], [-0.628, 6.034, 10.552], [-5.525, 6.034, 10.552], [-5.525, 10.931, 10.552], [-0.628, 1.137, 10.552], [-3.978, 5.818, 10.955], [-3.978, 10.715, 10.955], [0.919, 0.921, 10.955], [0.919, 5.818, 10.955], [-3.75, 9.169, 11.356], [-8.647, 9.169, 11.356], [1.147, 4.272, 11.356], [-3.75, 4.272, 11.356], [-3.613, 6.723, 12.245], [-3.586, 11.624, 12.237], [1.256, 1.813, 12.258], [1.26, 6.722, 12.252], [-3.392, 8.268, 12.651], [-8.299, 8.272, 12.667], [1.487, 3.363, 12.634], [-3.394, 3.37, 12.645], [-1.858, 8.471, 13.12], [-6.794, 8.518, 13.21], [3.043, 3.581, 12.982], [-1.85, 3.554, 13.075], [-4.302, 8.647, 13.929], [-4.352, 13.492, 13.94], [0.598, 3.765, 13.925], [0.604, 8.693, 13.921], [-0.93, 8.836, 14.386], [-5.812, 8.838, 14.451], [-5.902, 13.743, 14.292], [-0.947, 3.934, 14.354], [-1.252, 5.458, 14.79], [-1.244, 10.34, 14.884], [-5.993, 10.352, 14.971], [3.68, 5.498, 14.687], [-1.176, 7.895, 15.677], [-6.046, 7.883, 15.743], [-6.401, 12.855, 15.543], [-1.269, 3.014, 15.643], [-1.513, 6.376, 16.081], [-6.363, 6.363, 16.179], [-6.451, 11.363, 16.139], [-1.549, 1.47, 16.003], [-3.055, 6.318, 16.566], [-2.977, 11.164, 16.738], [-7.939, 11.011, 16.627], [1.793, 6.192, 16.424], [-0.624, 5.897, 17.353], [-5.442, 5.895, 17.443], [-5.462, 11.321, 17.431], [-0.659, 0.997, 17.268], [-3.91, 6.162, 17.94], [-3.999, 11.983, 17.692], [-8.964, 10.235, 17.615], [0.958, 5.909, 17.79], [-3.642, 11.844, 19.268], [-8.892, 8.648, 17.254], [1.322, 4.571, 18.563], [-3.342, 4.988, 18.896], [-6.109, 17.041, 21.029], [-1.743, 11.385, 20.352], [-3.726, 15.591, 20.15], [-3.004, 18.725, 20.487], [-8.685, 17.627, 19.552], [0.9, 13.07, 19.686], [-1.057, 14.77, 20.933], [-5.091, 12.873, 20.718], [-6.381, 20.036, 20.191], [-1.375, 8.408, 20.96], [-6.12, 18.668, 23.557], [-3.245, 13.927, 23.056], [-3.216, 17.357, 23.373], [-8.805, 15.883, 22.71], [0.55, 9.115, 23.264], [-0.32, 13.02, 23.404], [-0.286, 16.339, 23.474], [-5.926, 15.243, 23.592], [2.359, 11.742, 23.222], [-2.307, 10.381, 23.386], [-6.972, 16.876, 26.07], [-3.544, 12.469, 26.07], [-4.033, 15.897, 26.07], [-4.523, 19.325, 26.07], [-0.116, 8.062, 26.07], [-0.605, 11.49, 26.07], [-1.095, 14.917, 26.07], [-1.585, 18.345, 26.07], [2.333, 10.51, 26.07], [1.843, 13.938, 26.07], [-5.112, 17.556, 28.769], [-1.685, 13.149, 28.769], [-2.174, 16.577, 28.769], [-7.561, 15.108, 28.769], [-8.051, 18.536, 28.769], [1.254, 12.17, 28.769], [0.764, 15.597, 28.769], [-4.623, 14.128, 28.769], [-5.602, 20.984, 28.769], [-1.195, 9.721, 28.769]]}, "structure_relaxed_by_DFT": {"cell_angstrom": [[4.897, 4.897, 0.0], [-9.794, 9.794, 0.0], [0.0, 0.0, 34.269]], "elements": ["O", "O", "O", "O", "Si", "Si", "Si", "Si", "O", "O", "O", "O", "O", "O", "O", "O", "Si", "Si", "Si", "Si", "O", "O", "O", "O", "O", "O", "O", "O", "Si", "Si", "Si", "Si", "O", "O", "O", "O", "O", "O", "O", "O", "Si", "Si", "Si", "Si", "O", "O", "O", "O", "O", "O", "O", "O", "Si", "Si", "Si", "Si", "O", "O", "O", "O", "O", "O", "O", "O", "Si", "Si", "Si", "Si", "O", "O", "O", "O", "O", "O", "O", "O", "Si", "Si", "Si", "Si", "O", "O", "O", "O", "O", "O", "O", "O", "Si", "Si", "Si", "Si", "O", "O", "O", "O", "In", "In", "In", "In", "In", "In", "In", "In", "In", "In", "In", "In", "In", "In", "In", "In", "In", "In", "In", "In", "In", "In", "In", "In", "In", "In", "In", "In", "In", "In", "In", "In", "In", "In", "In", "In", "In", "In", "In", "In"], "positions_angstrom": [[-3.75, 6.499, 5.5], [-3.75, 11.396, 5.5], [1.147, 1.602, 5.5], [1.147, 6.499, 5.5], [-3.356, 7.783, 6.191], [-3.356, 12.68, 6.191], [1.541, 2.886, 6.191], [1.541, 7.783, 6.191], [-1.885, 8.407, 6.319], [-6.782, 8.407, 6.319], [3.012, 3.51, 6.319], [-1.885, 3.51, 6.319], [-4.295, 8.673, 7.143], [-4.295, 13.57, 7.143], [0.602, 3.776, 7.143], [0.602, 8.673, 7.143], [-0.948, 8.866, 7.555], [-5.844, 8.866, 7.555], [3.949, 3.969, 7.555], [-0.948, 3.969, 7.555], [-1.179, 5.502, 7.981], [-1.179, 10.399, 7.981], [-6.076, 10.399, 7.981], [3.718, 5.502, 7.981], [-1.294, 7.955, 8.854], [-6.191, 7.955, 8.854], [-6.191, 12.852, 8.854], [-1.294, 3.058, 8.854], [-1.528, 6.412, 9.265], [-1.528, 11.31, 9.265], [-6.425, 11.31, 9.265], [3.369, 6.412, 9.265], [-3.078, 6.21, 9.672], [-3.078, 11.106, 9.672], [-7.975, 11.106, 9.672], [1.819, 6.21, 9.672], [-0.628, 6.034, 10.552], [-5.525, 6.034, 10.552], [-5.525, 10.931, 10.552], [-0.628, 1.137, 10.552], [-3.978, 5.818, 10.955], [-3.978, 10.715, 10.955], [0.919, 0.921, 10.955], [0.919, 5.818, 10.955], [-3.75, 9.169, 11.356], [-8.647, 9.169, 11.356], [1.147, 4.272, 11.356], [-3.75, 4.272, 11.356], [-3.62, 6.722, 12.238], [-3.585, 11.628, 12.228], [1.274, 1.818, 12.245], [1.275, 6.724, 12.239], [-3.376, 8.264, 12.646], [-8.286, 8.274, 12.671], [1.517, 3.366, 12.63], [-3.372, 3.369, 12.645], [-1.823, 8.445, 13.04], [-6.766, 8.509, 13.169], [3.079, 3.589, 12.936], [-1.818, 3.549, 13.034], [-4.273, 8.662, 13.92], [-4.338, 13.514, 13.932], [0.633, 3.779, 13.91], [0.622, 8.685, 13.915], [-0.931, 8.841, 14.33], [-5.796, 8.848, 14.427], [-5.897, 13.764, 14.273], [-0.92, 3.957, 14.32], [-1.229, 5.496, 14.689], [-1.261, 10.367, 14.735], [-5.996, 10.369, 14.908], [3.667, 5.522, 14.642], [-1.25, 7.924, 15.616], [-6.047, 7.881, 15.701], [-6.436, 12.863, 15.49], [-1.247, 3.046, 15.606], [-1.55, 6.383, 16.0], [-6.395, 6.343, 16.07], [-6.483, 11.368, 16.086], [-1.569, 1.504, 15.962], [-3.102, 6.253, 16.428], [-3.024, 11.15, 16.578], [-7.97, 10.993, 16.544], [1.762, 6.299, 16.34], [-0.655, 5.914, 17.258], [-5.485, 5.791, 17.296], [-5.484, 11.315, 17.367], [-0.682, 0.999, 17.213], [-3.953, 6.083, 17.818], [-4.006, 11.977, 17.574], [-8.986, 10.198, 17.544], [0.935, 5.894, 17.697], [-3.58, 11.867, 19.127], [-8.936, 8.628, 17.091], [1.346, 4.455, 18.231], [-3.384, 4.864, 18.722], [-6.164, 16.966, 20.885], [-1.727, 11.352, 20.222], [-3.733, 15.466, 20.068], [-3.199, 18.376, 20.116], [-8.81, 17.549, 19.545], [0.851, 13.019, 19.465], [-0.97, 14.79, 20.773], [-5.177, 12.864, 20.597], [-6.601, 19.953, 20.226], [-1.557, 8.322, 20.895], [-5.959, 18.548, 23.52], [-3.26, 14.152, 22.888], [-2.733, 17.364, 23.395], [-8.726, 15.361, 22.289], [0.71, 8.455, 22.986], [-0.414, 13.175, 23.374], [0.208, 16.277, 23.301], [-5.905, 15.336, 23.502], [1.986, 11.399, 23.031], [-1.859, 10.186, 23.35], [-6.901, 16.996, 25.99], [-3.473, 12.588, 25.99], [-3.963, 16.016, 25.99], [-4.453, 19.444, 25.99], [-0.045, 8.181, 25.99], [-0.535, 11.609, 25.99], [-1.025, 15.037, 25.99], [-1.514, 18.465, 25.99], [2.403, 10.63, 25.99], [1.913, 14.058, 25.99], [-5.042, 17.676, 28.69], [-1.614, 13.268, 28.69], [-2.104, 16.696, 28.69], [-7.49, 15.227, 28.69], [-7.98, 18.655, 28.69], [1.324, 12.289, 28.69], [0.834, 15.717, 28.69], [-4.552, 14.248, 28.69], [-5.532, 21.104, 28.69], [-1.124, 9.841, 28.69]]}, "notes_on_the_results": {"warnings": ["The first layer's atoms have moved sideways against one another by 0.9 Å in rms, so that layer has turned or rearranged under the rest of the film, and the results are for that structure.", "The interface on the other reconstruction lies within 0.1 J/m² of this one, which is too near to tell which would form. It has a height of 2.87 Å. It has a barrier of 1.68 eV.", "The film lies on a reconstruction that, when bare, is 0.96 J/m² above the other. The work to part assumes that the face has time to rebuild as it's bared, and would be 1.13 J/m² if it hadn't.", "The face's reconstructions come from short searches, so the film or the bare face may prefer yet another."], "why_null": "work_to_part_by_PET_MAD_J_per_m2 and given_back_as_sides_relax_J_per_m2 weren't calculated for the slabs that give the work to part."}, "run_times": ["search of a film's placings with PET-MAD (136 atoms): 273 s on 16 vCPUs (AMD EPYC).", "r²SCAN+rVV10 relaxation of a slab, 7 runs (40 to 136 atoms): 37 to 1,498 s each on 16 vCPUs (AMD EPYC, Intel Xeon).", "r²SCAN+rVV10 single point of a bare slab, 2 runs (96 atoms): 43 to 109 s each on 16 vCPUs (AMD EPYC, Intel Xeon).", "r²SCAN+rVV10 single point of a bare film in the DFT code, 2 runs (40 atoms): 41 to 52 s each on 16 vCPUs (Intel Xeon).", "r²SCAN+rVV10 single point of a joined cell, 2 runs (136 atoms): 144 to 172 s each on 16 vCPUs (Intel Xeon).", "r²SCAN+rVV10 single point of a crystal (12 atoms): 40 s on 16 vCPUs (Intel Xeon).", "HSE06 single point of a crystal (12 atoms): 16 s on 16 vCPUs (Intel Xeon).", "search of a film's placings with PET-MAD (136 atoms): 87 s on 16 vCPUs (Intel Xeon).", "r²SCAN+rVV10 relaxation of a joined cell (136 atoms): 862 s on 16 vCPUs (Intel Xeon).", "r²SCAN+rVV10 relaxation of a bare slab, 2 runs (96 atoms): 138 to 165 s each on 16 vCPUs (Intel Xeon).", "r²SCAN+rVV10 relaxation of a bare film in the DFT code, 2 runs (40 atoms): 61 to 107 s each on 16 vCPUs (AMD EPYC, Intel Xeon)."]}